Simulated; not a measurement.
{"formula": "YCrWO6", "space_group": "P-31c", "property": "magnetic ground state among collinear orders", "method": {"name": "r²SCAN+U (U = 1 eV on Cr and 3 eV on W)", "program": "dft", "known_error": "On oxides and halides with a U in our tests, it told rightly whether a magnet has a net moment or is an antiferromagnet in 158 of 184, missed measured ordered moments by 0.3 μB on average, and gave an order to 10 of 11 that really have none. Its competing phases and elements may have used any of our builds. Put on one zero, their energies agreed within 0.13 meV per atom in nine of ten, but about one magnetic run in fifty ended in another state."}, "notes": ["The moments are spins alone, and a site's is that within a sphere whose radius is about 0.4 of its atom's shortest bond.", "The values with spin–orbit coupling rest on a further run, with no atom moved and the spins started along c. All the others leave it out.", "In our tests on oxides, the gap in r²SCAN with a U missed measured ones by 0.5 eV on average, and was about as often too wide as too narrow.", "With spin–orbit coupling a gap in r²SCAN+U is usually too narrow, so it needn't be nearer the real one than the gap without."], "caution": "Some of these results are doubtful; see the notes after them.", "values": {"magnetic_order": "ferromagnetic", "kind_of_order_is_decided_in_this_method": false, "net_moment_μB_per_formula_unit": 3.0, "magnetisation_T": 0.32, "site_moments_μB": {"Cr": 2.42}, "with_spin_orbit": {"sizes_of_spin_moments_μB": {"Cr": 2.42}, "net_spin_moment_μB_per_formula_unit": 3.0}, "without_it_on_the_same_k_points": {"sizes_of_spin_moments_μB": {"Cr": 2.42}, "net_spin_moment_μB_per_formula_unit": 3.0}, "list_of_orders": [{"order": "spins opposed in none of the Cr–Cr pairs at 5.10 Å and all at 5.68 Å", "energy_meV_per_magnetic_atom": 0.0}, {"order": "spins opposed in none of the Cr–Cr pairs at 5.10 Å and half at 5.68 Å", "energy_meV_per_magnetic_atom": 0.0}, {"order": "parallel spins", "energy_meV_per_magnetic_atom": 0}, {"order": "spins opposed in 2/3 of the Cr–Cr pairs at 5.10 Å and 1/3 at 5.68 Å", "energy_meV_per_magnetic_atom": 1.5}]}, "structure": {"cell": {"a": 5.1, "c": 9.722}, "sites": [["Y", "2b", 0, 0, 0], ["Cr", "2c", "1/3", "2/3", 0.25], ["W", "2d", "2/3", "1/3", 0.25], ["O", "12i", 0.0096, 0.3655, 0.6404]], "relaxed_in": "r²SCAN+U (U = 1 eV on Cr and 3 eV on W)", "starting_structure": "a calculated one from the Open Quantum Materials Database"}, "ground_state": {"method": "r²SCAN+U", "program": "dft", "energy_above_hull_meV_per_atom": 36}, "notes_on_the_results": {"notes": ["By their coarse meshes of k-points, the list's energies can be several meV off.", "The crystal lies 36 meV per atom above another structure of this formula, one from OQMD in space group Pna2_1.", "The magnetic order is undecided, since the lowest states are too close to rank with confidence. One of them has opposed spins and no net moment, and the values are for another.", "This is the lowest state found from seven collinear starts. The list's distances and energies, per Cr, are from rougher runs with fewer k-points, on the structure relaxed from parallel spins. With the full k-points, and relaxed only where that promised a gain, the best other state lies within 0.1 meV per Cr of it. The gap depends on the order: in r²SCAN+U and on the same k-points, another state, with opposed spins and no net moment, has a gap that is 0.13 eV wider. The list leaves out further states, from +1.7 up."]}}